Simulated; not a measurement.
{"series": "Selective deposition: Ru(acac)₃ [tris(acetylacetonato)ruthenium], with no inhibitor, on two surfaces. The first is bare Ru(0001), and the second is each member in turn", "what_changes": "the second surface", "about": "These values are gathered from the members' own records, and the series may have further members that aren't given here. A pair of members is compared in the methods that have both. The methods disagree on it if two put it in opposite orders, each by more than any stated margin, and it's otherwise too close to tell if one is within that margin. Signs are counted likewise. A percentage is null where the mean size is within the margin. Agreement between methods doesn't show that they're right.", "quantities": [{"quantity": "log₁₀ of the precursor's uptake on the first surface over that on the second, at 250 °C", "methods_and_checks": ["Plane-wave PAW DFT, on periodic slabs. Learned potentials quenched any glass and proposed the poses and paths, and r²SCAN+rVV10 refined the lowest, so it gives the structures, bond lengths and charges. The other functionals' energies are single points on those structures, with hybrids only where the slab has a gap. A lower pose or path may exist, and only a few sorts of first reaction were searched. Rates are by transition-state theory, with the precursor at 10 Pa, and some vibrations only estimated. They can't exceed the collisions, so methods that reach that limit agree whatever their barriers. The precursor's uptake is how often an empty site gains it for at least a second. Where the bound molecule stays that long, every collision is assumed to count, less any that a calculated saddle before that state turns back. Otherwise it's the collisions times the chance of its likeliest reaction that leaves its central atom there. It has a range where a product can fall back or carry that atom off, or where the whole molecule, if it ignored its neighbours, would fill most sites but leaves within a second, as the further step that uses that state up takes a second or no time. Where r²SCAN+rVV10 has a by-product leave within that second, its calculated exit is the further step, and gives no range. A method that gives a member such a range has no value for it, so the tallies leave it out, and can overstate the agreement. An H that splits off on a metal is assumed not to return. rev-vdW-DF2 and optB88-vdW are close kin, so their agreement shows little. A star marks what is bound to the surface, and ·H a molecule or ligand that has taken up a hydrogen. This method's transition states missed our check against measurements: r²SCAN+rVV10 put 18 of 19, mostly of small molecules on silicon and metals, lower against the gas than experiments do, and was off by 0.38 eV on average (76% of their mean size, or 3.7 decades in a rate at 250 °C), and rev-vdW-DF2 by 0.30 eV (59%). A second check judged r²SCAN+rVV10's mean errors by pass marks that we fixed beforehand. Its measurements are mostly of small molecules, and its desorptions mostly of weakly bound ones, near 200 K. The 55 free-energy barriers to desorption from metals were 22% off, mostly too high, which passes, but is no better than guessing one value for all (rev-vdW-DF2 was 30% off, mostly too low, and misses). Without Au and Ag r²SCAN+rVV10's error is 32%, which would miss. The 31 on bare oxides and graphite were 18% off, which passes (rev-vdW-DF2 was 29% off, and misses). The 20 prefactors of desorption were 1.5 decades off, mostly too high, which only just passes, but is no better than guessing one value for all. The 16 free-energy barriers to a first reaction on metals were 26% off, mostly too low, which misses (rev-vdW-DF2 was 26% off, mostly too low, and misses). The 14 free-energy barriers to a layer's decomposition on metals were 51% off, mostly too high, which misses, and is no better than guessing one value for all (rev-vdW-DF2 was 50% off, and misses). The worst was four times too high, in a perfect layer that left its fragments no free site, and 3 more layers gave no value. The 10 chances that a precursor reacts at a collision were 4.2 decades off, too high in 8, which misses, and is no better than guessing one value for all (rev-vdW-DF2 was 4.0 decades off, too high in 8, and misses). About half of those references are our estimates from the dose that saturates a face, whereas the calculation is for its best site. The 12 chances that H₂ or CH₄ reacts at a collision with a metal were 1.6 decades off, too high in 12, which passes (rev-vdW-DF2 was 1.0 decades off, too high in 10, and passes). The 43 full layers' densities were 27% off, which misses. On metals the outcome was right for 42 of 43 molecules that react on heating, and 18 of 27 that leave whole, which misses. Another 5 of its slowest cases hadn't ended. No rate was checked for a precursor of Mo, Ru or Hf, on a native oxide, or for any precursor on a layer. Such calculations failed our test of whether they predict a measured selectivity. A kinetic rule, which we fixed beforehand, turned their energies into a call of growth on one surface, on the other, or with no selectivity. It was right for 22 of 50 published cases (44%), where always saying “no selectivity” is right for 25. Of the 25 selective cases it got 6 and had 3 backwards, and it called 9 of the other 25 selective. Where all the functionals agreed it was right for 19 of 38. On 24 further cases it got 11, as does that same guess. This tests the slabs, the energies and that rule together, and says nothing of any one energy's accuracy. The simpler comparisons of rates that are given here weren't tested themselves, and neither they nor the methods' agreement should be read as a forecast of whether or where a film grows. Each surface is one small, ideal patch, which is taken to stay as it is. A rate is that of the most reactive site that was found, however scarce, so a face with few such sites can seem as reactive as one with many. Steps, grain boundaries, dirt, later reactions, the precursor's decomposition in the gas and the growth of nuclei are left out, so a ratio of first steps' rates isn't a film's selectivity."], "members": [{"member": "AlN(0001), with NH₂ on three in four of the top Al atoms and NH₃ on the rest", "note": "By r²SCAN+rVV10, on Ru(0001) the precursor binds by 4.9 eV and stays, and is assumed to be taken up at every collision, which is an upper limit, as any barrier on its way in is left out. On Ru(0001) its bound state already has a bond far longer than in the gas, and so is partly reacted. On AlN the precursor is taken up by reacting (N–H* + Ru(acac)₃ → N–Ru(acac)₂* + Hacac), at about 10^-9 s⁻¹. On AlN part of that reaction's way has no calculated top, so the rate may be too high. Its calculated uptake is at least tenfold faster on Ru(0001) by all 3 methods. Its binding on Ru(0001) has these doubts. The bound molecule comes within 2.9 Å of its periodic image, so its energy includes that contact. The bound molecule has a bond far longer than in the gas (Ru–O, by 118%), so it's only loosely called whole. Its binding, and the barriers that count from it, are those of a molecule that has already opened or partly come apart. Its binding on AlN has these doubts. The bound molecule comes within 2.7 Å of its periodic image, so its energy includes that contact. Its reaction on AlN has these doubts. On its path the molecule comes near its periodic image, so the values include that contact.", "r²SCAN+rVV10": 12.7, "rev-vdW-DF2": 14.2, "optB88-vdW": 9.1}, {"member": "amorphous HfO₂ with 6.7 OH per nm²", "note": "By r²SCAN+rVV10, on Ru(0001) the precursor binds by 4.9 eV and stays, and is assumed to be taken up at every collision, which is an upper limit, as any barrier on its way in is left out. On Ru(0001) its bound state already has a bond far longer than in the gas, and so is partly reacted. On HfO₂ the precursor is taken up by reacting (O–H* + Ru(acac)₃ → O–Ru(acac)₂* + Hacac), at about 10^-3 s⁻¹. Its calculated uptake is at least tenfold faster on Ru(0001) by all 3 methods. Its binding on Ru(0001) has these doubts. The bound molecule comes within 2.9 Å of its periodic image, so its energy includes that contact. The bound molecule has a bond far longer than in the gas (Ru–O, by 118%), so it's only loosely called whole. Its binding, and the barriers that count from it, are those of a molecule that has already opened or partly come apart.", "r²SCAN+rVV10": 6.6, "rev-vdW-DF2": 10.1, "optB88-vdW": 5.5}, {"member": "amorphous Si₃N₄ with 4.3 NH₂ and 4.3 NH per nm²", "note": "By r²SCAN+rVV10, on Ru(0001) the precursor binds by 4.9 eV and stays, and is assumed to be taken up at every collision, which is an upper limit, as any barrier on its way in is left out. On Ru(0001) its bound state already has a bond far longer than in the gas, and so is partly reacted. On Si₃N₄ the precursor is taken up by reacting (N–H* + Ru(acac)₃ → N–Ru(acac)₂* + Hacac), at about 10^-9 s⁻¹. Its calculated uptake is at least tenfold faster on Ru(0001) by all 3 methods. Its binding on Ru(0001) has these doubts. The bound molecule comes within 2.9 Å of its periodic image, so its energy includes that contact. The bound molecule has a bond far longer than in the gas (Ru–O, by 118%), so it's only loosely called whole. Its binding, and the barriers that count from it, are those of a molecule that has already opened or partly come apart. Its binding on Si₃N₄ has these doubts. D3's coefficients for Ru switch near these structures, by a step of about 0.13 eV for each such atom, so HSE06-D3(BJ)'s values are less sure.", "r²SCAN+rVV10": 13.0, "rev-vdW-DF2": 14.4, "optB88-vdW": 10.0}, {"member": "amorphous Ta₂O₅ with 4.7 OH per nm²", "note": "By r²SCAN+rVV10, on Ru(0001) the precursor binds by 4.9 eV and stays, and is assumed to be taken up at every collision, which is an upper limit, as any barrier on its way in is left out. On Ru(0001) its bound state already has a bond far longer than in the gas, and so is partly reacted. On Ta₂O₅ the precursor is taken up by reacting (O–H* + Ru(acac)₃ → O–Ru(acac)₂* + Hacac), at very roughly 10^-1 s⁻¹. On Ta₂O₅ the top is approximate, so the rate is rough. On Ta₂O₅ part of that reaction's way has no calculated top, so the rate may be too high. Its calculated uptake is at least tenfold faster on Ru(0001) by r²SCAN+rVV10 and rev-vdW-DF2, but left undecided between the two by optB88-vdW. It's over 1 s⁻¹ on both by optB88-vdW. Its binding on Ru(0001) has these doubts. The bound molecule comes within 2.9 Å of its periodic image, so its energy includes that contact. The bound molecule has a bond far longer than in the gas (Ru–O, by 118%), so it's only loosely called whole. Its binding, and the barriers that count from it, are those of a molecule that has already opened or partly come apart. Its binding on Ta₂O₅ has these doubts. The bound molecule comes within 2.8 Å of its periodic image, so its energy includes that contact. D3's coefficients for Ru switch near these structures, by a step of about 0.10 eV for each such atom, so HSE06-D3(BJ)'s values are less sure. Its reaction on Ta₂O₅ has these doubts. Its top is the highest structure on the lowest way through all that DFT's search calculated, and may be no true saddle. A stretch of that way, between two like minima, has no located saddle, and a higher one may lie there. On its path the molecule comes near its periodic image, so the values include that contact.", "r²SCAN+rVV10": 5.4, "rev-vdW-DF2": 7.8}, {"member": "amorphous TiO₂ with 4.1 OH per nm²", "note": "By r²SCAN+rVV10, on Ru(0001) the precursor binds by 4.9 eV and stays, and is assumed to be taken up at every collision, which is an upper limit, as any barrier on its way in is left out. On Ru(0001) its bound state already has a bond far longer than in the gas, and so is partly reacted. On TiO₂ the precursor is taken up by reacting (O–H* + Ru(acac)₃ → O–Ru(acac)₂* + Hacac), at about 10^-2 s⁻¹. On TiO₂ part of that reaction's way has no calculated top, so the rate may be too high. Its calculated uptake is at least tenfold faster on Ru(0001) by all 3 methods. Its binding on Ru(0001) has these doubts. The bound molecule comes within 2.9 Å of its periodic image, so its energy includes that contact. The bound molecule has a bond far longer than in the gas (Ru–O, by 118%), so it's only loosely called whole. Its binding, and the barriers that count from it, are those of a molecule that has already opened or partly come apart. Its binding on TiO₂ has these doubts. The lowest pose, at -1.76 eV in r²SCAN+rVV10, has one of the molecule's own bonds open. It isn't taken as the bound molecule, as a reaction's path opens such a bond on its way. That can be easy, and a molecule that settles in that pose is held more firmly, and may face higher barriers, than is given. D3's coefficients for Ru switch near these structures, by a step of about 0.11 eV for each such atom, so HSE06-D3(BJ)'s values are less sure. Its reaction on TiO₂ has these doubts. One of its bonds parts where no saddle was located, so its saddle is that of another stage. Its rate, and any one energy for its whole equation, let the by-product leave as the product takes its settled form, which has more bonds to the face. No barrier to that was searched for, so the rate is an upper limit.", "rev-vdW-DF2": 9.2, "optB88-vdW": 4.5}, {"member": "hydroxylated monoclinic ZrO₂(-111), with 4.5 bridging OH per nm²", "note": "By r²SCAN+rVV10, on Ru(0001) the precursor binds by 4.9 eV and stays, and is assumed to be taken up at every collision, which is an upper limit, as any barrier on its way in is left out. On Ru(0001) its bound state already has a bond far longer than in the gas, and so is partly reacted. On ZrO₂ the precursor is taken up by reacting (O–H* + Ru(acac)₃ → O–Ru(acac)₂* + Hacac), at about 10^0 s⁻¹, or at about 10^2 s⁻¹ if the product of another path (Ru(acac)₃ → RuC₁₅H₂₁O₆*, with new covalent bonds), which can fall back, is used up at once. On ZrO₂ part of that reaction's way has no calculated top, so the rate may be too high. Its calculated uptake is at least tenfold faster on Ru(0001) by all 3 methods. It's over 1 s⁻¹ on both by r²SCAN+rVV10 and optB88-vdW. Its binding on Ru(0001) has these doubts. The bound molecule comes within 2.9 Å of its periodic image, so its energy includes that contact. The bound molecule has a bond far longer than in the gas (Ru–O, by 118%), so it's only loosely called whole. Its binding, and the barriers that count from it, are those of a molecule that has already opened or partly come apart. Its binding on ZrO₂ has these doubts. The lowest pose, at -2.28 eV in r²SCAN+rVV10, has one of the molecule's own bonds open. It isn't taken as the bound molecule, as a reaction's path opens such a bond on its way. That can be easy, and a molecule that settles in that pose is held more firmly, and may face higher barriers, than is given. Its reaction on ZrO₂ has these doubts. Its rate, and any one energy for its whole equation, let the by-product leave as the product takes its settled form, which has more bonds to the face. No barrier to that was searched for, so the rate is an upper limit. On its path the molecule comes near its periodic image, so the values include that contact."}, {"member": "β-Si₃N₄(0001) with 6.0 OH and 6.0 NH per nm²", "note": "By r²SCAN+rVV10, on Ru(0001) the precursor binds by 4.9 eV and stays, and is assumed to be taken up at every collision, which is an upper limit, as any barrier on its way in is left out. On Ru(0001) its bound state already has a bond far longer than in the gas, and so is partly reacted. On hydroxylated Si₃N₄ the precursor is taken up by reacting (O–H* + Ru(acac)₃ → O–Ru(acac)₂* + Hacac), at about 10^-5 s⁻¹. On hydroxylated Si₃N₄ part of that reaction's way has no calculated top, so the rate may be too high. Its calculated uptake is at least tenfold faster on Ru(0001) by all 3 methods. Its binding on Ru(0001) has these doubts. The bound molecule comes within 2.9 Å of its periodic image, so its energy includes that contact. The bound molecule has a bond far longer than in the gas (Ru–O, by 118%), so it's only loosely called whole. Its binding, and the barriers that count from it, are those of a molecule that has already opened or partly come apart. Its binding on hydroxylated Si₃N₄ has these doubts. The lowest pose, at -1.12 eV in r²SCAN+rVV10, has one of the molecule's own bonds open. It isn't taken as the bound molecule, as a reaction's path opens such a bond on its way. That can be easy, and a molecule that settles in that pose is held more firmly, and may face higher barriers, than is given. D3's coefficients for Ru switch near these structures, by a step of about 0.11 eV for each such atom, so HSE06-D3(BJ)'s values are less sure. Its reaction on hydroxylated Si₃N₄ has these doubts. One of its bonds parts where no saddle was located, so its saddle is that of another stage.", "r²SCAN+rVV10": 9.4, "rev-vdW-DF2": 11.9, "optB88-vdW": 7.2}]}, {"quantity": "the precursor's binding energy on the first clean surface less that on the second, in eV, which is negative where the first binds it more strongly", "methods_and_checks": ["Plane-wave PAW DFT, on periodic slabs. Learned potentials quenched any glass and proposed the poses and paths, and r²SCAN+rVV10 refined the lowest, so it gives the structures, bond lengths and charges. The other functionals' energies are single points on those structures, with hybrids only where the slab has a gap. A lower pose or path may exist, and only a few sorts of first reaction were searched. This method's transition states missed our check against measurements: r²SCAN+rVV10 put 18 of 19, mostly of small molecules on silicon and metals, lower against the gas than experiments do, and was off by 0.38 eV on average (76% of their mean size, or 3.7 decades in a rate at 250 °C), and rev-vdW-DF2 by 0.30 eV (59%). A second check judged r²SCAN+rVV10's mean errors by pass marks that we fixed beforehand. Its measurements are mostly of small molecules, and its desorptions mostly of weakly bound ones, near 200 K. The 55 free-energy barriers to desorption from metals were 22% off, mostly too high, which passes, but is no better than guessing one value for all (rev-vdW-DF2 was 30% off, mostly too low, and misses). Without Au and Ag r²SCAN+rVV10's error is 32%, which would miss. The 31 on bare oxides and graphite were 18% off, which passes (rev-vdW-DF2 was 29% off, and misses). The 20 prefactors of desorption were 1.5 decades off, mostly too high, which only just passes, but is no better than guessing one value for all. The 16 free-energy barriers to a first reaction on metals were 26% off, mostly too low, which misses (rev-vdW-DF2 was 26% off, mostly too low, and misses). The 14 free-energy barriers to a layer's decomposition on metals were 51% off, mostly too high, which misses, and is no better than guessing one value for all (rev-vdW-DF2 was 50% off, and misses). The worst was four times too high, in a perfect layer that left its fragments no free site, and 3 more layers gave no value. The 10 chances that a precursor reacts at a collision were 4.2 decades off, too high in 8, which misses, and is no better than guessing one value for all (rev-vdW-DF2 was 4.0 decades off, too high in 8, and misses). About half of those references are our estimates from the dose that saturates a face, whereas the calculation is for its best site. The 12 chances that H₂ or CH₄ reacts at a collision with a metal were 1.6 decades off, too high in 12, which passes (rev-vdW-DF2 was 1.0 decades off, too high in 10, and passes). The 43 full layers' densities were 27% off, which misses. On metals the outcome was right for 42 of 43 molecules that react on heating, and 18 of 27 that leave whole, which misses. Another 5 of its slowest cases hadn't ended. No rate was checked for a precursor of Mo, Ru or Hf, on a native oxide, or for any precursor on a layer. These are calculated steps on ideal slabs, and no forecast of whether or where a film grows, even where the methods agree. A rule that we built on such steps called 22 of 50 published cases of selective deposition rightly (44%), where always saying “no selectivity” gets 25."], "members": [{"member": "AlN(0001), with NH₂ on three in four of the top Al atoms and NH₃ on the rest", "note": "Its binding on Ru(0001) has these doubts. The bound molecule comes within 2.9 Å of its periodic image, so its energy includes that contact. The bound molecule has a bond far longer than in the gas (Ru–O, by 118%), so it's only loosely called whole. Its binding, and the barriers that count from it, are those of a molecule that has already opened or partly come apart. Its binding on AlN has these doubts. The bound molecule comes within 2.7 Å of its periodic image, so its energy includes that contact.", "r²SCAN+rVV10": -4.01, "rev-vdW-DF2": -3.27, "optB88-vdW": -2.8}, {"member": "amorphous Al₂O₃ with 7.2 OH per nm²", "note": "Its binding on Ru(0001) has these doubts. The bound molecule comes within 2.9 Å of its periodic image, so its energy includes that contact. The bound molecule has a bond far longer than in the gas (Ru–O, by 118%), so it's only loosely called whole. Its binding, and the barriers that count from it, are those of a molecule that has already opened or partly come apart. Its binding on Al₂O₃ has these doubts. The lowest pose, at -2.01 eV in r²SCAN+rVV10, has one of the molecule's own bonds open. It isn't taken as the bound molecule, as a reaction's path opens such a bond on its way. That can be easy, and a molecule that settles in that pose is held more firmly, and may face higher barriers, than is given. D3's coefficients for Ru switch near these structures, by a step of about 0.10 eV for each such atom, so HSE06-D3(BJ)'s values are less sure.", "r²SCAN+rVV10": -3.31, "rev-vdW-DF2": -2.61, "optB88-vdW": -2.09}, {"member": "amorphous HfO₂ with 6.7 OH per nm²", "note": "Its binding on Ru(0001) has these doubts. The bound molecule comes within 2.9 Å of its periodic image, so its energy includes that contact. The bound molecule has a bond far longer than in the gas (Ru–O, by 118%), so it's only loosely called whole. Its binding, and the barriers that count from it, are those of a molecule that has already opened or partly come apart.", "r²SCAN+rVV10": -3.33, "rev-vdW-DF2": -2.83, "optB88-vdW": -2.23}, {"member": "amorphous Si₃N₄ with 4.3 NH₂ and 4.3 NH per nm²", "note": "Its binding on Ru(0001) has these doubts. The bound molecule comes within 2.9 Å of its periodic image, so its energy includes that contact. The bound molecule has a bond far longer than in the gas (Ru–O, by 118%), so it's only loosely called whole. Its binding, and the barriers that count from it, are those of a molecule that has already opened or partly come apart. Its binding on Si₃N₄ has these doubts. D3's coefficients for Ru switch near these structures, by a step of about 0.13 eV for each such atom, so HSE06-D3(BJ)'s values are less sure.", "r²SCAN+rVV10": -3.71, "rev-vdW-DF2": -3.03, "optB88-vdW": -2.56}, {"member": "amorphous Ta₂O₅ with 4.7 OH per nm²", "note": "Its binding on Ru(0001) has these doubts. The bound molecule comes within 2.9 Å of its periodic image, so its energy includes that contact. The bound molecule has a bond far longer than in the gas (Ru–O, by 118%), so it's only loosely called whole. Its binding, and the barriers that count from it, are those of a molecule that has already opened or partly come apart. Its binding on Ta₂O₅ has these doubts. The bound molecule comes within 2.8 Å of its periodic image, so its energy includes that contact. D3's coefficients for Ru switch near these structures, by a step of about 0.10 eV for each such atom, so HSE06-D3(BJ)'s values are less sure.", "r²SCAN+rVV10": -2.97, "rev-vdW-DF2": -2.35, "optB88-vdW": -1.79}, {"member": "amorphous TiO₂ with 4.1 OH per nm²", "note": "Its binding on Ru(0001) has these doubts. The bound molecule comes within 2.9 Å of its periodic image, so its energy includes that contact. The bound molecule has a bond far longer than in the gas (Ru–O, by 118%), so it's only loosely called whole. Its binding, and the barriers that count from it, are those of a molecule that has already opened or partly come apart. Its binding on TiO₂ has these doubts. The lowest pose, at -1.76 eV in r²SCAN+rVV10, has one of the molecule's own bonds open. It isn't taken as the bound molecule, as a reaction's path opens such a bond on its way. That can be easy, and a molecule that settles in that pose is held more firmly, and may face higher barriers, than is given. D3's coefficients for Ru switch near these structures, by a step of about 0.11 eV for each such atom, so HSE06-D3(BJ)'s values are less sure.", "r²SCAN+rVV10": -3.38, "rev-vdW-DF2": -2.8, "optB88-vdW": -2.23}, {"member": "hydroxylated monoclinic ZrO₂(-111), with 4.5 bridging OH per nm²", "note": "Its binding on Ru(0001) has these doubts. The bound molecule comes within 2.9 Å of its periodic image, so its energy includes that contact. The bound molecule has a bond far longer than in the gas (Ru–O, by 118%), so it's only loosely called whole. Its binding, and the barriers that count from it, are those of a molecule that has already opened or partly come apart. Its binding on ZrO₂ has these doubts. The lowest pose, at -2.28 eV in r²SCAN+rVV10, has one of the molecule's own bonds open. It isn't taken as the bound molecule, as a reaction's path opens such a bond on its way. That can be easy, and a molecule that settles in that pose is held more firmly, and may face higher barriers, than is given.", "r²SCAN+rVV10": -3.54, "rev-vdW-DF2": -2.94, "optB88-vdW": -2.44}, {"member": "β-Si₃N₄(0001) with 6.0 OH and 6.0 NH per nm²", "note": "Its binding on Ru(0001) has these doubts. The bound molecule comes within 2.9 Å of its periodic image, so its energy includes that contact. The bound molecule has a bond far longer than in the gas (Ru–O, by 118%), so it's only loosely called whole. Its binding, and the barriers that count from it, are those of a molecule that has already opened or partly come apart. Its binding on hydroxylated Si₃N₄ has these doubts. The lowest pose, at -1.12 eV in r²SCAN+rVV10, has one of the molecule's own bonds open. It isn't taken as the bound molecule, as a reaction's path opens such a bond on its way. That can be easy, and a molecule that settles in that pose is held more firmly, and may face higher barriers, than is given. D3's coefficients for Ru switch near these structures, by a step of about 0.11 eV for each such atom, so HSE06-D3(BJ)'s values are less sure.", "r²SCAN+rVV10": -3.91, "rev-vdW-DF2": -3.23, "optB88-vdW": -2.75}], "agreement": {"margin": 0.05, "all methods": {"on_each_member's_sign": {"agree": 8, "disagree": 0}, "on_each_pair's_order": {"agree": 25, "disagree": 0, "too_close_to_tell": 3}}, "rev-vdW-DF2 against r²SCAN+rVV10": {"on_each_member's_sign": {"agree": 8, "disagree": 0}, "on_each_pair's_order": {"agree": 25, "disagree": 0, "too_close_to_tell": 3}, "mean_difference": 0.638, "mean_absolute_difference_as_percent_of_the_mean_size": 18.1, "mean_absolute_difference_in_changes_between_members_as_percent_of_their_mean_size": 22.3}, "optB88-vdW against r²SCAN+rVV10": {"on_each_member's_sign": {"agree": 8, "disagree": 0}, "on_each_pair's_order": {"agree": 25, "disagree": 0, "too_close_to_tell": 3}, "mean_difference": 1.16, "mean_absolute_difference_as_percent_of_the_mean_size": 32.9, "mean_absolute_difference_in_changes_between_members_as_percent_of_their_mean_size": 12.9}}}]}